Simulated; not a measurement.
{"formula": "CeHfTi2O8", "space_group": "I-4", "property": "relaxed structure and formation energy", "method": {"name": "r²SCAN", "program": "dft", "known_error": "On oxides and halides in our tests, it missed measured formation enthalpies by 0.07 eV per atom and volumes by 1% on average. Its competing phases and elements may have used any of our builds. Put on one zero, their energies agreed within 0.13 meV per atom in nine of ten, but about one magnetic run in fifty ended in another state."}, "notes": ["A learned potential took the relaxation's first steps, and DFT finished it. No distortion of lower symmetry was looked for, except any that an order of spins or orbitals brings, so the crystal may be unstable against one.", "The values with spin–orbit coupling rest on a further run, with no atom moved. All the others leave it out.", "The hull is built from a list of measured and predicted phases of these elements, in the same method. Most of those were relaxed by a learned potential and then loosely by DFT, which in a few left the potential's cell as it was.", "In our tests the cohesive energies of 22 transition metals missed by 0.4 eV per atom on average, and a compound carries its elements' errors in proportion.", "A label such as Ti1 counts that element's sites, in the structure's order.", "The formation energy is relative to fcc Ce, hcp Hf, ω-Ti (lower in r²SCAN than its usual form) and O₂ molecules.", "Our list of phases has no other structure of this formula, so none was compared.", "The gap in r²SCAN is typically 20 to 30% too narrow, by our tests.", "With spin–orbit coupling a gap in r²SCAN is usually too narrow, so it needn't be nearer the real one than the gap without."], "values": {"formation_energy_eV_per_atom": -3.492, "energy_above_hull_meV_per_atom": 51, "cohesive_energy_eV_per_atom": 7.03, "band_gap_eV": 2.12, "gap_is_direct": false, "least_direct_gap_eV": 2.13, "density_g_per_cm3": 6.58, "volume_Å3_per_atom": 11.41, "magnetic_order": "none", "formation_energy_with_spin_orbit_eV_per_atom": -3.492, "band_gap_with_spin_orbit_eV": 1.96, "least_direct_gap_with_spin_orbit_eV": 1.96, "dimensions_of_bonding": 3, "is_polar": false, "nearest_neighbours_Å": {"Ti–O": 1.85, "Hf–O": 2.16, "Ce–O": 2.28}, "neighbours": {"Ce": "8 O (4 at 2.28 and 4 at 2.38 Å) [CeO₈ triangular dodecahedron]", "Hf": "8 O (4 at 2.16 and 4 at 2.26 Å) [HfO₈ triangular dodecahedron]", "Ti1": "4 O at 1.85 Å [TiO₄ tetrahedron, angles 106 to 117°]", "Ti2": "4 O at 1.85 Å [TiO₄ tetrahedron, angles 103 to 124°]", "O1": "1 Ti at 1.85 Å, 1 Hf at 2.26 Å and 1 Ce at 2.28 Å", "O2": "1 Ti at 1.85 Å, 1 Hf at 2.16 Å and 1 Ce at 2.38 Å"}, "shortest_distances_of_other_pairs_Å": {"Ce–Ti": 3.57, "Hf–Ti": 3.57, "Ce–Hf": 3.69, "Ti–Ti": 3.69}, "lowest_mixture_of_other_formulas": [{"formula": "TiO2", "space_group": "I4_1/amd", "share_of_atoms": 0.5, "formation_energy_eV_per_atom": -3.326, "structure_is_from": "the Materials Project"}, {"formula": "CeO2", "space_group": "Fm-3m", "share_of_atoms": 0.25, "formation_energy_eV_per_atom": -3.718, "structure_is_from": "the Materials Project"}, {"formula": "HfO2", "space_group": "P2_1/c", "share_of_atoms": 0.25, "formation_energy_eV_per_atom": -3.802, "structure_is_from": "the Materials Project"}], "energy_above_that_mixture_meV_per_atom": 51}, "structure": {"cell": {"a": 5.048, "c": 10.748}, "sites": [["Ce", "2a", 0, 0, 0], ["Hf", "2c", 0, 0.5, 0.25], ["Ti", "2b", 0, 0, 0.5], ["Ti", "2d", 0, 0.5, 0.75], ["O", "8g", 0.1674, 0.262, 0.4097], ["O", "8g", 0.1897, 0.7608, 0.8309]], "relaxed_in": "r²SCAN", "before_relaxation": {"source": "a calculated one from the Alexandria database", "space_group": "I-4", "cell": {"a": 5.082, "c": 10.825}, "sites": [["Ce", "2a", 0, 0, 0], ["Hf", "2c", 0, 0.5, 0.25], ["Ti", "2b", 0, 0, 0.5], ["Ti", "2d", 0, 0.5, 0.75], ["O", "8g", 0.1668, 0.2633, 0.4098], ["O", "8g", 0.1899, 0.7625, 0.8304]]}}, "notes_on_the_results": {"notes": ["Through its 8 O, Ce shares edges with 4 Hf, and corners with 8 Ti. Through its 8 O, Hf shares edges with 4 Ce, and corners with 8 Ti. Through its 4 O, each Ti shares corners with 4 Ce and 4 Hf.", "The TiO₂ in the mixture lies 14 meV per atom below its usual form, which is in space group P4_2/mnm (COD 9001681).", "No moments survive from a start with parallel spins.", "The band gap is indirect, from a point near k = (0.6, 0.05, 0) to a point near k = (0.56, 0.23, 0). At their nearest, the two edges' k-points lie 0.23 Å⁻¹ apart. The least direct gap lies at a point near k = (0.58, 0.09, 0.01). Here k is in the reciprocal axes of the conventional cell."]}, "run_times": {"relaxation_and_ground_state": ["The learned potential PET-MAD, first guess at the structure, which DFT may not use (12 atoms): 12 s on 4 vCPUs (AMD EPYC).", "r²SCAN single point, 3 runs (12 atoms): from 11 s (4×4×4 k-mesh) to 31 s (75 k-points, spin-polarised) on 4 vCPUs (Intel Xeon), summing to 70 s.", "r²SCAN relaxation (12 atoms, 75 k-points, 5 steps): 19 s on 4 vCPUs (Intel Xeon).", "r²SCAN single point with band energies, 3 runs (12 atoms, 75 k-points): from 20 s (bands at 35 k-points) to 33 s (bands at 82 k-points) on 4 vCPUs (Intel Xeon), summing to 74 s.", "r²SCAN+SOC single point with band energies, 2 runs (12 atoms, 4×4×4 k-mesh): 10 s (bands at 13 k-points) and 18 s (with a search for the band edges over many further k-points) on 16 vCPUs (Intel Xeon).", "Together these used 19 vCPU-minutes."]}}